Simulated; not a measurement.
{"material": "amorphous SiO₂/largely crystalline HfO₂ with an oxide layer of 75% Ge and 25% Ca", "family": "dipole layers between amorphous silica and largely crystalline hafnia", "design": {"dopant": "Ge", "codopant": "Ca", "share": 25}, "added_cations_1e14_per_cm2": {"Ca": 1.81, "Ge": 5.44}, "method": "Learned potentials made this structure. NEP89 quenched the two films, and PET-MAD relaxed them, and then, with every mass set to 25 u, melted the middle of the stack at 5000 K, held it at 3200 K for 4.5 ps, cooled it to 1400 K in 9 ps and then to 100 K, and relaxed it. r²SCAN at 500 eV (PAW, Γ point, dipole correction) then relaxed it for up to 12 steps, towards 0.12 eV/Å. Atoms tagged 0 stayed where the potentials put them, and those tagged 2 moved as one body. The undoped stacks' and crystalline oxides' values were calculated beforehand in the DFT code, with the same PAW files. A threshold shift is the vacuum step of a blank, which is the same stack with a layer of HfO₂, less this stack's.", "check_against_measurements": "This method missed its check: for six elements, differences between mean shifts were 0.32 V off, where 0.25 was allowed and predicting no change gives 0.44. That supports a large change's direction, and not its size. The other quantities are unchecked. No measured shift was compared for Ca. No measured shift was compared for Ge.", "limits": "There is no silicon channel, gate metal or fixed charge, and the layer was put at the interface by hand. The potentials have no explicit long-range electrostatics. PET-MAD's energies favour large dipoles more than r²SCAN's do, so it probably exaggerates differences between layers. The slab's free faces can set its gap. The melt's height is fixed by an assumed volume for each oxide, which the added thickness mostly repeats.", "note": "This is one small glass. Its step scatters from glass to glass by 0.6 to 1.2 V, depending on the layer, so only the mean of many is a prediction. A state's shares are as the DFT code divides it among the atoms, and another division would give other shares.", "zero_of_the_shifts": "The blank only adds HfO₂ to HfO₂, which should shift nothing, yet its vacuum step lies 0.26 ± 0.05 V from that of the stack with no layer, for an unknown cause. So the zero of these shifts is unsure by about that much, and those from the blank were mostly more negative than the measured ones. This layer's mean shift is negative from the blank and positive from the stack with no layer, so the calculation doesn't show which way it moves a threshold.", "threshold_shift_of_all_cells_V": {"mean": -0.26, "standard_error": 0.087, "cells": 128, "mean_from_the_stack_with_no_layer": 0.005}, "r2SCAN": {"vacuum_step_hafnia_less_silica_eV": -0.579, "slab_gap_eV": 4.137, "highest_filled_state_shares": {"O": 0.94, "Si": 0.0, "Hf": 0.04, "Ge": 0.01, "Ca": 0.0}, "lowest_empty_state_shares": {"O": 0.63, "Si": 0.08, "Hf": 0.06, "Ge": 0.16, "Ca": 0.07}, "threshold_shift_V": -0.844, "largest_force_left_eV_per_angstrom": 0.031, "dopants": {"Ca": {"effective_coordination_number": 3.1, "oxygen_bond_angstrom": 2.235, "share_of_its_oxygens_on_Si": 0.67, "share_of_its_oxygens_on_Hf": 0.0}, "Ge": {"effective_coordination_number": 4.17, "oxygen_bond_angstrom": 1.782, "share_of_its_oxygens_on_Si": 0.3, "share_of_its_oxygens_on_Hf": 0.45}}, "Si_O_Si_bridges": 44, "oxygens_on_one_Si": 8, "O_O_bonds": 0}, "structure_from_the_learned_potentials": {"cell_angstrom": [10.5, 10.5, 29.0], "elements": "O O Si O O O O O O Si Si O Si Si Si O O O Si O O O Si O O O Si Si O O Si O O O Si O Si O O Si O O O O O Si O Si O Si Si O O Si Si Si O O O O O Si O O O O Si Si O O O O Hf Hf O Hf O O Hf O Hf O O Hf Hf O Hf O Hf O O O O O O Hf O O O O O Hf O Hf O O Hf Hf O O Hf O O O O O O O O O Hf O O O O Hf O O Hf Hf Hf O O Hf O Hf Hf O O O O O Hf O O O O O O O O Ge Ca O Ge O O Ge Ge Ge O Ge O O O Ca", "tags": "1000010001111101010001000001111010010001110111011001110010010001001010101112121211112221212222111111221111212121222121221211221211112222222211221111111111111111111111", "positions_angstrom": [[5.353, 4.348, 10.146], [2.27, 1.735, 8.361], [4.449, 5.534, 6.163], [8.019, 7.15, 5.17], [8.524, 3.012, 6.395], [10.325, 2.901, 10.965], [5.318, 6.712, 5.422], [0.569, 9.319, 8.611], [6.514, 10.289, 7.661], [2.77, 0.709, 9.575], [2.098, 8.841, 11.202], [5.876, 8.562, 9.706], [0.282, 5.593, 14.232], [2.691, 2.124, 13.545], [6.81, 8.898, 8.478], [1.007, 5.066, 12.887], [5.598, 1.404, 5.798], [8.341, 9.046, 9.129], [6.651, 0.181, 6.063], [6.735, 7.722, 7.368], [9.37, 0.597, 7.814], [4.05, 1.264, 13.161], [8.494, 4.187, 7.508], [1.124, 5.967, 8.286], [9.398, 8.479, 6.861], [2.342, 7.92, 7.139], [1.857, 1.486, 6.773], [9.488, 3.952, 10.18], [3.96, 1.342, 10.44], [1.984, 8.883, 12.799], [6.408, 3.89, 11.314], [7.057, 4.287, 8.208], [3.606, 5.882, 12.472], [2.818, 5.676, 6.069], [5.484, 4.293, 8.553], [2.904, 3.35, 12.442], [4.62, 2.615, 6.296], [8.17, 0.663, 5.626], [8.886, 5.684, 7.091], [5.207, 8.733, 11.161], [1.749, 10.426, 10.687], [5.815, 7.502, 12.061], [1.88, 10.378, 6.541], [3.644, 8.491, 10.964], [9.994, 5.565, 10.311], [0.997, 6.1, 9.902], [4.791, 5.529, 7.758], [2.414, 4.829, 12.109], [5.583, 10.208, 11.709], [1.972, 9.331, 7.774], [1.638, 6.504, 6.82], [7.937, 4.033, 10.799], [2.764, 2.748, 15.07], [5.13, 6.2, 12.884], [9.27, 1.555, 6.491], [6.573, 7.714, 5.748], [1.206, 7.625, 10.526], [0.367, 1.914, 6.214], [4.869, 4.063, 5.563], [6.052, 2.35, 11.72], [4.868, 2.918, 7.897], [9.285, 6.987, 6.209], [3.149, 9.836, 8.766], [6.136, 4.954, 12.522], [9.59, 3.572, 8.536], [6.321, 9.27, 5.276], [4.897, 1.195, 11.796], [9.541, 9.507, 8.117], [1.356, 1.317, 13.379], [3.066, 2.214, 5.976], [2.106, 5.114, 10.539], [0.346, 6.641, 5.818], [4.916, 4.352, 19.686], [8.395, 4.251, 19.688], [10.096, 0.496, 20.119], [3.128, 0.751, 22.292], [6.655, 0.483, 20.114], [8.377, 9.843, 21.814], [4.894, 9.603, 19.818], [6.626, 7.438, 23.827], [9.947, 1.749, 18.136], [6.622, 3.215, 19.953], [10.173, 5.695, 20.181], [6.622, 1.718, 18.334], [10.127, 5.999, 22.304], [3.123, 4.625, 23.777], [8.38, 3.334, 23.4], [5.424, 9.344, 14.769], [4.878, 8.586, 23.398], [4.898, 2.929, 18.16], [1.378, 7.115, 22.011], [4.876, 1.869, 22.007], [4.878, 7.117, 22.009], [3.125, 9.875, 23.76], [7.735, 7.763, 14.477], [8.384, 9.61, 19.674], [10.287, 3.214, 19.524], [8.408, 0.423, 18.149], [6.484, 8.422, 19.811], [10.197, 8.486, 19.929], [10.126, 7.437, 23.826], [3.127, 5.998, 22.304], [3.099, 0.456, 20.193], [1.442, 4.444, 19.675], [6.948, 6.397, 16.34], [5.658, 8.465, 17.074], [6.626, 6.001, 22.301], [3.214, 1.794, 18.535], [10.131, 2.184, 23.82], [3.307, 10.398, 16.366], [8.377, 8.589, 23.398], [0.016, 2.381, 16.312], [8.382, 4.593, 21.821], [1.381, 1.869, 22.002], [1.373, 9.84, 21.813], [4.795, 0.351, 18.299], [6.63, 9.881, 23.77], [8.235, 2.945, 18.057], [4.883, 9.842, 21.814], [10.132, 4.627, 23.778], [1.288, 9.809, 19.665], [3.127, 2.181, 23.827], [6.625, 5.721, 20.138], [9.148, 5.289, 14.369], [4.873, 4.591, 21.821], [4.877, 3.334, 23.402], [4.877, 5.898, 18.222], [6.628, 4.628, 23.772], [3.117, 6.884, 18.239], [6.761, 6.918, 18.418], [10.075, 7.035, 18.468], [2.09, 3.419, 17.721], [8.376, 7.118, 22.009], [10.129, 0.75, 22.294], [6.627, 2.187, 23.823], [1.378, 8.584, 23.398], [6.627, 0.752, 22.295], [3.13, 7.435, 23.83], [10.127, 9.879, 23.769], [8.379, 1.868, 22.007], [1.194, 8.662, 17.907], [3.138, 5.714, 20.14], [1.38, 3.333, 23.4], [1.378, 4.589, 21.818], [3.276, 8.464, 19.445], [5.143, 6.568, 14.434], [0.82, 9.533, 15.315], [8.368, 8.199, 18.222], [3.006, 7.594, 16.353], [9.729, 9.434, 12.72], [9.91, 6.948, 16.425], [0.524, 8.904, 13.743], [8.579, 7.506, 12.426], [3.105, 3.161, 20.002], [6.055, 7.784, 15.326], [1.1, 4.967, 15.467], [0.103, 7.186, 13.844], [8.526, 6.527, 15.53], [1.438, 3.338, 16.07], [5.131, 10.17, 16.343], [1.369, 0.823, 18.278], [2.108, 9.084, 16.406], [8.436, 5.693, 18.326], [1.359, 5.926, 18.265], [6.222, 1.012, 16.43], [10.402, 1.013, 11.923]]}, "structure_after_r2SCAN": {"cell_angstrom": [10.5, 10.5, 29.0], "elements": "O O Si O O O O O O Si Si O Si Si Si O O O Si O O O Si O O O Si Si O O Si O O O Si O Si O O Si O O O O O Si O Si O Si Si O O Si Si Si O O O O O Si O O O O Si Si O O O O Hf Hf O Hf O O Hf O Hf O O Hf Hf O Hf O Hf O O O O O O Hf O O O O O Hf O Hf O O Hf Hf O O Hf O O O O O O O O O Hf O O O O Hf O O Hf Hf Hf O O Hf O Hf Hf O O O O O Hf O O O O O O O O Ge Ca O Ge O O Ge Ge Ge O Ge O O O Ca", "tags": "1000010001111101010001000001111010010001110111011001110010010001001010101112121211112221212222111111221111212121222121221211221211112222222211221111111111111111111111", "positions_angstrom": [[5.37, 4.351, 10.144], [2.27, 1.735, 8.361], [4.449, 5.534, 6.163], [8.019, 7.15, 5.17], [8.524, 3.012, 6.395], [10.349, 2.864, 10.947], [5.318, 6.712, 5.422], [0.569, 9.319, 8.611], [6.514, 10.289, 7.661], [2.775, 0.707, 9.582], [2.144, 8.838, 11.204], [5.895, 8.521, 9.701], [0.427, 5.559, 14.262], [2.805, 2.122, 13.538], [6.81, 8.898, 8.478], [1.105, 5.023, 12.893], [5.598, 1.404, 5.798], [8.342, 9.049, 9.121], [6.651, 0.181, 6.063], [6.735, 7.722, 7.368], [9.37, 0.597, 7.814], [4.144, 1.241, 13.15], [8.494, 4.187, 7.508], [1.124, 5.967, 8.286], [9.398, 8.479, 6.861], [2.342, 7.92, 7.139], [1.857, 1.486, 6.773], [9.522, 3.936, 10.18], [3.986, 1.319, 10.432], [2.086, 8.863, 12.802], [6.446, 3.888, 11.295], [7.057, 4.287, 8.208], [3.676, 5.883, 12.507], [2.818, 5.676, 6.069], [5.484, 4.293, 8.553], [3.023, 3.34, 12.422], [4.62, 2.615, 6.296], [8.17, 0.663, 5.626], [8.886, 5.684, 7.091], [5.248, 8.718, 11.164], [1.764, 10.418, 10.695], [5.844, 7.502, 12.082], [1.88, 10.378, 6.541], [3.687, 8.507, 10.939], [10.061, 5.537, 10.332], [1.055, 6.085, 9.914], [4.791, 5.529, 7.758], [2.508, 4.817, 12.11], [5.654, 10.201, 11.67], [1.972, 9.331, 7.774], [1.638, 6.504, 6.82], [7.972, 4.041, 10.777], [2.921, 2.734, 15.057], [5.206, 6.188, 12.91], [9.27, 1.555, 6.491], [6.573, 7.714, 5.748], [1.252, 7.617, 10.527], [0.367, 1.914, 6.214], [4.869, 4.063, 5.563], [6.104, 2.34, 11.668], [4.868, 2.918, 7.897], [9.285, 6.987, 6.209], [3.149, 9.836, 8.766], [6.199, 4.946, 12.508], [9.59, 3.572, 8.536], [6.321, 9.27, 5.276], [4.957, 1.182, 11.767], [9.541, 9.507, 8.117], [1.457, 1.337, 13.374], [3.066, 2.214, 5.976], [2.188, 5.118, 10.538], [0.346, 6.641, 5.818], [5.127, 4.289, 19.738], [8.606, 4.2, 19.737], [10.302, 0.442, 20.158], [3.34, 0.686, 22.34], [6.853, 0.424, 20.152], [8.59, 9.778, 21.862], [5.098, 9.555, 19.868], [6.839, 7.373, 23.875], [10.155, 1.691, 18.205], [6.833, 3.153, 19.998], [10.378, 5.641, 20.221], [6.839, 1.661, 18.376], [10.34, 5.934, 22.352], [3.336, 4.559, 23.825], [8.593, 3.269, 23.448], [5.592, 9.288, 14.809], [5.091, 8.52, 23.446], [5.11, 2.875, 18.217], [1.591, 7.05, 22.059], [5.088, 1.804, 22.055], [5.09, 7.052, 22.057], [3.338, 9.81, 23.808], [7.882, 7.699, 14.526], [8.591, 9.548, 19.722], [10.505, 3.166, 19.569], [8.621, 0.359, 18.196], [6.673, 8.36, 19.845], [10.413, 8.43, 19.967], [10.338, 7.372, 23.874], [3.34, 5.933, 22.352], [3.319, 0.4, 20.235], [1.65, 4.398, 19.729], [7.111, 6.321, 16.385], [5.847, 8.404, 17.107], [6.839, 5.936, 22.349], [3.424, 1.747, 18.58], [10.344, 2.119, 23.868], [3.497, 10.35, 16.406], [8.59, 8.523, 23.446], [0.212, 2.361, 16.391], [8.595, 4.528, 21.869], [1.594, 1.803, 22.05], [1.585, 9.775, 21.861], [5.0, 0.288, 18.328], [6.842, 9.815, 23.818], [8.448, 2.884, 18.118], [5.095, 9.776, 21.862], [10.345, 4.562, 23.826], [1.499, 9.756, 19.708], [3.34, 2.116, 23.875], [6.843, 5.656, 20.184], [9.294, 5.264, 14.38], [5.085, 4.526, 21.869], [5.089, 3.269, 23.45], [5.088, 5.832, 18.274], [6.84, 4.562, 23.82], [3.338, 6.818, 18.284], [6.964, 6.856, 18.469], [10.278, 6.979, 18.505], [2.327, 3.389, 17.738], [8.588, 7.052, 22.057], [10.342, 0.684, 22.342], [6.84, 2.122, 23.871], [1.59, 8.519, 23.446], [6.84, 0.687, 22.343], [3.342, 7.37, 23.878], [10.339, 9.813, 23.817], [8.591, 1.803, 22.055], [1.376, 8.639, 17.934], [3.347, 5.66, 20.178], [1.593, 3.268, 23.448], [1.59, 4.524, 21.866], [3.481, 8.409, 19.465], [5.287, 6.512, 14.466], [1.017, 9.501, 15.362], [8.569, 8.137, 18.276], [3.2, 7.54, 16.397], [9.851, 9.398, 12.791], [10.078, 6.892, 16.453], [0.664, 8.885, 13.8], [8.752, 7.456, 12.505], [3.305, 3.108, 20.045], [6.204, 7.72, 15.373], [1.257, 4.92, 15.481], [0.278, 7.157, 13.884], [8.681, 6.464, 15.581], [1.63, 3.309, 16.107], [5.32, 10.12, 16.385], [1.585, 0.783, 18.334], [2.308, 9.033, 16.447], [8.642, 5.63, 18.36], [1.57, 5.886, 18.31], [6.426, 0.955, 16.462], [10.407, 1.024, 12.017]]}, "run_times": ["melt and quench of 2 cells with the learned potential PET-MAD, 64 runs (166 atoms): 2,285 to 4,811 s each on 4 vCPUs (AMD EPYC, Intel Xeon).", "r²SCAN relaxation, 128 runs (166 atoms): 95 to 694 s each on 16 vCPUs (AMD EPYC, Intel Xeon).", "HSE06 single point, 4 runs (166 atoms): 393 to 558 s each on 16 vCPUs (AMD EPYC)."]}